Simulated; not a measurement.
{"material": "amorphous SiO₂/largely crystalline HfO₂ with an oxide layer of Eu, at 3.6×10¹⁴ cations/cm²", "family": "thinner and thicker dipole layers between amorphous silica and largely crystalline hafnia", "design": {"dopant": "Eu", "codopant": null, "share": 50, "cations": 4}, "added_cations_1e14_per_cm2": {"Eu": 3.63}, "method": "Learned potentials made this structure. NEP89 quenched the two films, and PET-MAD relaxed them, and then, with every mass set to 25 u, melted the middle of the stack at 5000 K, held it at 3200 K for 4.5 ps, cooled it to 1400 K in 9 ps and then to 100 K, and relaxed it. r²SCAN in VASP at 420 eV (PAW, Γ point, dipole correction) then relaxed it for up to 12 steps, towards 0.12 eV/Å. Atoms tagged 0 stayed where the potentials put them, and those tagged 2 moved as one body. A threshold shift is the vacuum step of a blank, which is the same stack with a layer of HfO₂, less this stack's. The learned potential is poor for open 4f shells, so it melted Y in place of Eu, and only the DFT relaxation tells the two apart. There Eu is trivalent, with its 4f electrons held in the core, so their levels are left out of the gap. Our DFT code has no PAW file of Eu, Gd or Yb with 4f in the core, so VASP calculated these cells. The undoped ones are our DFT code's. The blank's layer has as many cations as this one. What HSE06 adds to the blank is taken from a blank with eight. No cell was tested for whether bonds still join the silica to the hafnia.", "check_against_measurements": {"summary": "At these doses this method failed its check, on La, Al and Y. With 4 cations their shifts from the blank were 0.165 V off (root mean square), where predicting no shift gives 0.166, and with 12 they were 0.37 V off, against 0.29. From the stack with no layer, which wasn't the check's zero, they were 0.05 and 0.20 V off. At both doses the three came out in the measured order, and differences between them were 0.04 and 0.31 V off, against 0.26 and 0.47 for predicting none. The measured values were interpolated or scaled from other doses. The other elements, and the gap, thickness and energy, are unchecked.", "properties": {}}, "limits": "There is no silicon channel, gate metal or fixed charge, and the layer was put at the interface by hand. The potentials have no explicit long-range electrostatics. PET-MAD's energies favour large dipoles more than r²SCAN's do, so it probably exaggerates differences between layers. The slab's free faces can set its gap. The melt's height is fixed by an assumed volume for each oxide, which the added thickness mostly repeats.", "zero_of_the_shifts": "The blank only adds HfO₂ to HfO₂, which should shift nothing, yet its vacuum step lies 0.21 ± 0.05 V from that of the stack with no layer, for an unknown cause. So the zero of these shifts is unsure by about that much, and those from the blank were mostly more negative than the measured ones.", "cells": 127, "threshold_shift_V": {"mean": -0.26, "standard_error": 0.078}, "added_thickness_angstrom": {"mean": 1.367, "standard_error": 0.023}, "slab_gap_r2SCAN_plus_HSE06_opening_eV": {"mean": 5.07, "standard_error": 0.054}, "energy_per_cation_from_crystalline_oxide_eV": {"mean": -0.229, "standard_error": 0.066}, "single_cells_shifts_V": [0.28, 0.04, -0.21, 0.66, -0.05, -1.13, -0.7, 0.52, -1.64, -0.42, -0.91, 0.7, -1.05, 0.3, -0.1, -0.46, 0.5, 0.73, 0.56, 0.82, -0.04, -1.03, -2.5, 0.28, -0.62, -0.73, 0.74, -0.99, -0.84, -0.7, 0.16, 0.0, -1.67, -1.31, -0.17, -0.79, -1.25, 1.25, -1.41, -1.95, -1.29, -0.21, 0.37, 0.56, -0.19, -1.3, -0.34, -0.63, 0.97, -1.39, 0.37, 0.25, -0.52, 0.53, -0.17, -0.67, 0.31, 0.02, -0.84, -0.74, 1.13, -0.47, 0.16, 1.33, 0.26, -1.57, -1.01, 1.11, -0.58, -0.82, -0.27, 1.17, 0.15, -0.84, 0.17, 1.05, -1.05, 1.07, -1.43, 0.01, 0.25, -0.1, -2.25, -0.96, -2.75, 0.17, -0.45, -0.31, 0.29, 0.8, 0.3, -0.23, 0.45, -0.16, -0.05, -1.53, 0.45, 0.16, -0.59, -0.16, -0.25, -0.74, -1.45, 0.13, -1.02, 0.07, 0.74, 1.83, -0.13, 0.34, -0.06, -1.72, 0.26, 0.18, 0.18, -1.38, -0.4, 1.16, -2.22, -0.93, -0.36, 0.42, 0.77, -1.57, -0.71, 1.59, -0.68], "report": "Means over 127 cells, each ± its standard error. Learned potentials melted, quenched and relaxed them, and r²SCAN relaxed their middles further.\nLeft out: 1 because an atom of the melt reached an outer face.\nThreshold shift from the blank: −0.26 ± 0.08 V. Single cells scatter by 0.88 V, with quartiles of −0.84, −0.17 and +0.30 V.\nThat is a dipole of −0.19 ± 0.06 D for each added cation, counted positive where the hafnia's side is positive.\nFrom the stack with no layer, the shift would be −0.05 ± 0.08 V. At this dose that zero came nearer the measurements, on the three elements that were compared.\nFormal ionic charges on the same atoms, with no electronic screening, would give −0.33 ± 0.33 V from the blank.\nNo measured shift was compared for Eu.\nEu: effective coordination number 5.1, with Eu–O bonds of 2.30 Å. Of its oxygens, 48% also bind Si and 66% Hf. Its depths have a standard deviation of 1.6 Å.\nAgainst the stack with no layer, Si–O–Si bridges change by −1.6 ± 0.2 a cell, and oxygens on just one Si by +3.3 ± 0.4. Against the blank, whose HfO₂ itself opens about two bridges, they change by −0.1 ± 0.2 and +0.3 ± 0.4.\nThickness added to the stack with no layer: +1.37 ± 0.02 Å. The melt was held 1.40 Å taller, by an assumed 38.7 Å³ for each added cation with its oxygen, so this thickness mostly repeats an input.\nGap of the whole slab: 5.07 ± 0.05 eV, against 5.13 in the blank. It is r²SCAN's mean of 3.92 eV, plus the 1.15 eV that HSE06 adds in 4 of the cells.\nIn r²SCAN the highest filled state lies 92% on O, with 32% in the two unmelted outer layers. In r²SCAN the lowest empty state lies 68% on Hf, 20% on O, 8% on Eu, with 60% in the two unmelted outer layers. A state's shares are of its weight inside VASP's PAW spheres, and another division would give other shares.\nEnergy to take in a cation from Eu₂O₃ (space group 206, relaxed in r²SCAN in VASP): −0.23 ± 0.07 eV. It includes what the fast quench leaves in the glass.\nThe learned potential is poor for open 4f shells, so it melted Y in place of Eu, and only the DFT relaxation tells the two apart. The undoped ones are our DFT code's.\nThe blank's layer has as many cations as this one. What HSE06 adds to the blank is taken from a blank with eight. No cell was tested for whether bonds still join the silica to the hafnia.\nr²SCAN's root mean square force on the melted atoms was 0.38 eV/Å before it relaxed them. The largest force left in a cell has a median of 0.11 eV/Å, and is at most 1.25.", "run_times": ["melt and quench of 2 cells with the learned potential PET-MAD, 64 runs (154 atoms): 1,886 to 5,614 s each on 4 vCPUs (AMD EPYC, Intel Xeon).", "r²SCAN relaxation in VASP, 127 runs (154 atoms): 874 to 3,984 s each on 16 vCPUs (AMD EPYC, Intel Xeon).", "HSE06 single point in VASP, 4 runs (154 atoms): 1,485 to 1,872 s each on 16 vCPUs (AMD EPYC, Intel Xeon)."]}